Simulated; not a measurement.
{"formula": "Sc6C2OS3", "space_group": "C2/m", "property": "orbital make-up of the electronic states", "method": {"name": "r²SCAN, with Löwdin's projections of the states", "program": "our DFT code", "known_error": "In our tests on 61 crystals, our DFT code and VASP agreed within 0.05 eV on a centre and 1 point on a share nine times in ten, but another choice of orbitals often changes a share by 10 to 60% of itself, and typically moves a centre by 0.1 eV, or by 0.3 for an early metal's d and 0.7 for a metal's p."}, "notes": ["Our DFT code projects the states on free atoms' orbitals, made orthogonal by Löwdin's method, and our own script averages over energy, so counts and shares are approximate.", "A shell's centre is the mean energy of the middle 80% of its filled states, over all its element's atoms, and its marks are the means around their 10% and 90% points. Its count includes its share of the bonds, so a formally empty shell has one too.", "What a shell has below the lowest energy that is counted, as in the 2s bands of N, O and F, is left out, so its count can be short.", "Energies are from the Fermi level, and states are counted down to −12 eV. A shell may have gaps between its marks, so its centre is a mean and needn't be a level. Weight in a distant band can pull a mark far out, and the centre too.", "Densities of states are of both spins, and are converged to about 5%, except beside narrow peaks and in dips. Those at the Fermi level are averaged over about 0.1 eV, so beside a steep edge they take in its tail.", "The rest of the states lies in shells that aren't named, such as most elements' outer s, or in no orbital, as between the atoms. Most metals' empty p shells aren't projected on, so their neighbours' counts and shares take in part of that weight.", "The d shell of Sc is wide enough to take in part of the neighbours' states, so its weight in the filled states and at the Fermi level can be too high."], "values": {"filled_shells": {"Sc 3d": {"electrons_per_atom": 1.7, "centre_eV": -3.52, "lower_mark_eV": -7.4, "upper_mark_eV": -0.5}, "C 2p": {"electrons_per_atom": 3.5, "centre_eV": -2.72, "lower_mark_eV": -3.9, "upper_mark_eV": -2.2}, "O 2p": {"electrons_per_atom": 5.0, "centre_eV": -6.0, "lower_mark_eV": -6.6, "upper_mark_eV": -5.0}, "S 3p": {"electrons_per_atom": 4.8, "centre_eV": -5.04, "lower_mark_eV": -6.5, "upper_mark_eV": -3.3}}, "states_at_the_fermi_level_per_eV_per_atom": 0.3, "mean_states_per_eV_per_atom_in_ranges_from_the_fermi_level": {"−1.5 to 0 eV": 0.11, "−0.3 to 0 eV": 0.24, "0 to 0.3 eV": 0.35, "0 to 1.5 eV": 0.42}, "shares_at_the_fermi_level_percent": {"Sc 3d": 87, "S 3p": 5, "C 2p": 3, "O 2p": 1, "the rest": 4}, "states_at_the_fermi_level_per_eV_per_atom_of_its_element": {"Sc 3d": 0.53, "C 2p": 0.059, "O 2p": 0.037, "S 3p": 0.056}}, "structure": {"cell": {"a": 5.937, "b": 10.27, "c": 6.163, "beta": 108.7}, "sites": [["Sc", "4i", 0.2712, 0, 0.7908], ["Sc", "8j", 0.2399, 0.1701, 0.2094], ["C", "4g", 0, 0.3331, 0], ["O", "2a", 0, 0, 0], ["S", "2d", 0, 0.5, 0.5], ["S", "4h", 0, 0.1653, 0.5]], "relaxed_in": "r²SCAN", "starting_structure": "a calculated one from the Alexandria database"}, "ground_state": {"method": "r²SCAN", "program": "our DFT code", "energy_above_hull_meV_per_atom": 27, "magnetic_order": "none"}, "repeats": [{"of": "the analysis of the shells", "report": ["Our own script projected VASP's r²SCAN states of our DFT code's structure on free atoms' orbitals, made orthogonal by Löwdin's method, so counts and shares are approximate.", "Filled states per atom, of the shells that this analysis covers, with their centre, and in brackets their mean energies around the 10% and the 90% mark: Sc 3d, 1.7 electrons at −3.52 eV (−7.42 to −0.52); C 2p, 3.5 electrons at −2.72 eV (−3.95 to −2.19); O 2p, 5.0 electrons at −6.00 eV (−6.63 to −4.99); S 3p, 4.8 electrons at −5.04 eV (−6.53 to −3.27).", "Energies are from the Fermi level, and states are counted down to −12 eV. A shell may have gaps between its marks, and a little weight in a distant band can pull either one far out. The d shell of Sc is wide enough to take in part of its neighbours' states, so its count can be too high."]}, {"of": "the analysis of the Fermi level", "report": ["Our own script projected VASP's r²SCAN states of our DFT code's structure on free atoms' orbitals, made orthogonal by Löwdin's method, so counts and shares are approximate.", "States at the Fermi level, per eV and per atom of each element: Sc 3d 0.539, C 2p 0.061, O 2p 0.037 and S 3p 0.057. So the states there are 87% Sc 3d, 3% C 2p, 1% O 2p, 5% S 3p and 4% in other orbitals. The d shell of Sc is wide enough to take in part of its neighbours' states, so its share can be too high.", "All the states, of both spins, per eV and atom: 0.309 at the Fermi level. Below it they average 0.242 over 0.3 eV and 0.111 over 1.5 eV, and above it 0.348 and 0.416.", "Within 1.5 eV of the Fermi level, and averaged over about 0.1 eV, that density is highest (0.67) at +1.35 eV. Unaveraged, it is under 0.002, as in a gap or a very light band, from about −1.65 to −1.30 eV."]}], "notes_on_the_results": {"notes": ["Within 1.5 eV of the Fermi level the density of states, per eV and atom and averaged over about 0.1 eV, is highest (0.68) at +1.35 eV. Unaveraged, it is under 0.002, as in a gap or a very light band, from about −1.68 to −1.28 eV."]}, "run_times": {"this_property": ["Our DFT code, r²SCAN single point with density of states (12 atoms, 294 k-points, 1,859-point k-mesh for the density of states): 32 s on 16 vCPUs (AMD EPYC)."]}}